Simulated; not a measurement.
{"material": "amorphous Sn₅₃Zn₃₉In₈ oxide", "family": "amorphous oxide semiconductors", "design": {"base": "Sn", "second": "Zn", "second_percent": 39, "third": "In", "third_percent": 8, "fourth": null, "fourth_percent": 0}, "nominal_atomic_percent": {"In": 3.11, "O": 61.09, "Sn": 20.62, "Zn": 15.18}, "method": "One cell of this glass, which learned potentials quenched from the melt and DFT then relaxed. One cell's values scatter about the glass's. Springs kept the hot anions from pairing. So fast a quench leaves more disorder than a real glass has, and the composition may really crystallise or unmix. VASP then calculated the cells in r²SCAN+rVV10 at one k-point, without spin. A cell counts as relaxed if no force is over 0.15 eV/Å. A learned potential proposes how the ions follow a strain or a field, and directions in which it slides are pinned. That can leave one cell's modulus a fifth too high. The moduli are Voigt's averages, an upper bound. Neighbours are counted within 1.32 times the cation's usual distance to its three nearest anions, and their means are over the cations. The mean bond length averages each kind of bond's median. The formation energy is from the elements' crystals and molecules, whose runs had their own cutoff and k-meshes, with no correction. The electrons' responses are plain r²SCAN's. ε∞ is from our DFT code, by perturbation theory on a 3×3×3 mesh, with the cells as VASP had relaxed them. The ions' part of κ is VASP's, with Born charges from a finite field at one k-point. The spectrum is VASP's, of independent electrons on a 3×3×3 mesh, with the empty bands raised by HSE06's shift. Tauc's line is fitted where α is 30,000 to 200,000 per cm, and no gap is given where it ends well below the cells' lowest transitions. The index is at 633 nm, from our DFT code's ε∞, with that spectrum's dispersion.", "check_against_measurements": {"summary": "Against measurements on dense films and bulk glasses of oxides and oxynitrides, this method's mean error, and its root-mean-square error in a change, were: density 1% low and 5% (45 cases); Young's modulus 18% low and 21% (29 cases); index 1% high and 3% (34 cases); dielectric constant κ 3% low and 37% (76 cases); Tauc gap 13% low and 23% (31 cases, and 1 with no value). Over amorphous materials of all sorts, they were 1% high and 2% for 50 bond lengths, and 1% high and 13% for 53 coordination numbers. No formation energy or thermal conductivity was compared. Those cases had ε∞ from VASP's finite field at one k-point, so the index and κ with our DFT code's ε∞ haven't been compared with measurements.", "properties": {"density": {"bar": "met", "least_change_taken_as_resolved": "12%"}, "Young's modulus": {"bar": "missed, with an error in a change of 21% (23% among films), against a bar of 11% and 64% for predicting no change", "least_change_taken_as_resolved": "26%"}, "refractive index": {"bar": "missed, with an error in a change of 4.1% among films, against a bar of 3.5% and 19% for predicting no change", "least_change_taken_as_resolved": "7%"}, "dielectric constant κ": {"bar": "missed, with an error in a change of 37% (45% among films), against a bar of 15% and 90% for predicting no change", "least_change_taken_as_resolved": "57%"}, "mean bond length": {"bar": "missed, with an error in a change of 2.7% among films, against a bar of 2% and 22% for predicting no change", "least_change_taken_as_resolved": "4%"}, "mean coordination number": {"bar": "missed, with an error in a change of 13% (15% among films), against a bar of 10% and 69% for predicting no change", "least_change_taken_as_resolved": "17%"}}}, "atoms_in_the_cell": {"In": 4, "O": 61, "Sn": 20, "Zn": 15}, "density_g_per_cm3": 6.341, "mean_coordination": 5.359, "mean_bond_length_angstrom": 2.062, "formation_energy_ev_per_atom": -1.701, "static_dielectric_constant": 14.943, "refractive_index": 2.162, "electronic_dielectric_constant": 4.368, "hse06_gap_between_levels_at_gamma_ev": 2.043, "failures": ["It gave no elastic constants. They came out unstable, which this method's noise can cause."], "structure_from_the_learned_potential": {"cubic_cell_side_angstrom": 10.801, "positions_angstrom": {"In": [[1.191, 7.522, 2.216], [4.634, 6.411, 3.968], [2.618, 5.26, 6.558], [7.736, 2.663, 4.304]], "O": [[5.388, 8.918, 10.56], [8.429, 3.664, 0.678], [9.754, 9.381, 6.927], [1.948, 2.359, 9.621], [3.421, 4.438, 10.526], [0.181, 4.144, 10.725], [5.714, 2.869, 0.908], [8.812, 3.869, 5.647], [1.379, 2.817, 4.51], [1.108, 5.506, 5.16], [8.225, 8.603, 9.395], [4.527, 7.42, 8.322], [5.866, 6.195, 10.379], [2.734, 7.605, 10.64], [2.703, 6.211, 2.732], [2.24, 10.313, 10.013], [2.976, 3.118, 2.234], [4.591, 4.579, 7.41], [9.838, 9.745, 1.336], [3.367, 9.543, 5.169], [3.88, 6.918, 5.938], [7.752, 0.648, 0.363], [0.365, 3.839, 2.499], [9.024, 1.501, 3.109], [8.546, 9.749, 4.03], [1.776, 0.371, 7.358], [6.206, 5.453, 5.344], [3.655, 4.565, 4.708], [7.535, 5.561, 7.961], [4.385, 10.122, 7.889], [6.223, 0.313, 2.779], [6.729, 2.42, 6.366], [3.607, 0.434, 3.286], [1.654, 8.38, 7.757], [5.769, 5.942, 2.316], [2.078, 3.266, 7.151], [0.794, 1.475, 1.351], [8.213, 4.503, 3.124], [0.144, 6.874, 0.47], [0.719, 0.44, 4.603], [4.484, 8.631, 2.164], [10.287, 0.523, 9.524], [1.843, 9.534, 1.714], [10.183, 6.552, 8.55], [1.915, 5.527, 8.529], [6.177, 10.477, 5.554], [0.08, 8.895, 9.838], [6.771, 0.247, 8.652], [8.9, 7.119, 5.61], [5.901, 8.118, 4.23], [9.778, 3.097, 8.317], [8.34, 6.236, 0.555], [4.709, 1.87, 8.713], [7.622, 8.625, 1.483], [6.861, 8.059, 7.128], [4.109, 1.732, 5.88], [7.152, 3.106, 9.238], [10.258, 6.433, 2.861], [5.785, 2.962, 3.606], [0.764, 8.478, 4.132], [4.434, 0.646, 0.503]], "Sn": [[4.661, 1.81, 2.279], [6.012, 7.502, 1.122], [1.925, 3.348, 0.527], [0.595, 10.554, 0.355], [0.176, 1.885, 3.21], [6.118, 1.557, 10.23], [8.061, 3.596, 7.473], [5.548, 0.831, 7.04], [5.707, 6.245, 7.135], [3.469, 8.623, 6.941], [3.613, 9.47, 0.509], [8.767, 7.497, 7.632], [1.999, 4.548, 3.599], [9.212, 7.998, 0.28], [1.12, 7.106, 9.436], [5.019, 9.884, 3.939], [9.648, 4.99, 1.598], [8.073, 10.523, 2.226], [0.4, 9.998, 8.134], [2.135, 1.687, 5.933]], "Zn": [[3.973, 6.214, 10.037], [9.461, 2.76, 10.176], [5.984, 8.988, 8.755], [10.213, 9.664, 4.905], [6.599, 4.217, 2.007], [7.389, 8.802, 5.264], [7.272, 4.901, 10.184], [3.659, 3.573, 8.811], [0.762, 3.801, 8.565], [2.041, 9.958, 3.76], [8.455, 10.589, 9.515], [3.044, 0.871, 8.96], [8.085, 5.567, 4.745], [10.634, 6.827, 4.769], [5.09, 3.53, 5.505]]}}, "structure_relaxed_by_dft": {"cubic_cell_side_angstrom": 10.785, "positions_angstrom": {"In": [[1.186, 7.517, 2.219], [4.619, 6.4, 3.959], [2.614, 5.257, 6.547], [7.723, 2.67, 4.301]], "O": [[5.383, 8.922, 10.548], [8.442, 3.612, 0.654], [9.738, 9.376, 6.932], [1.914, 2.335, 9.615], [3.436, 4.415, 10.502], [0.203, 4.16, 10.73], [5.704, 2.865, 0.902], [8.81, 3.879, 5.639], [1.4, 2.802, 4.503], [1.101, 5.49, 5.151], [8.211, 8.577, 9.389], [4.516, 7.402, 8.312], [5.869, 6.192, 10.358], [2.743, 7.604, 10.61], [2.694, 6.196, 2.714], [2.22, 10.297, 9.982], [2.972, 3.108, 2.229], [4.602, 4.572, 7.385], [9.813, 9.735, 1.335], [3.346, 9.551, 5.182], [3.864, 6.917, 5.923], [7.727, 0.634, 0.365], [0.343, 3.833, 2.525], [8.998, 1.489, 3.114], [8.536, 9.72, 4.017], [1.77, 0.385, 7.351], [6.203, 5.453, 5.331], [3.651, 4.562, 4.696], [7.537, 5.564, 7.95], [4.381, 10.11, 7.883], [6.193, 0.297, 2.767], [6.74, 2.408, 6.358], [3.582, 0.451, 3.293], [1.644, 8.377, 7.745], [5.764, 5.938, 2.316], [2.102, 3.259, 7.144], [0.778, 1.48, 1.361], [8.197, 4.488, 3.109], [0.16, 6.884, 0.465], [0.693, 0.438, 4.607], [4.453, 8.618, 2.164], [10.254, 0.559, 9.53], [1.83, 9.529, 1.71], [10.177, 6.542, 8.52], [1.918, 5.519, 8.519], [6.167, 10.455, 5.543], [0.069, 8.901, 9.824], [6.779, 0.252, 8.63], [8.885, 7.119, 5.602], [5.872, 8.105, 4.226], [9.772, 3.084, 8.301], [8.35, 6.204, 0.527], [4.706, 1.868, 8.695], [7.609, 8.593, 1.501], [6.845, 8.052, 7.12], [4.124, 1.723, 5.869], [7.111, 3.116, 9.202], [10.222, 6.428, 2.841], [5.771, 2.953, 3.6], [0.764, 8.46, 4.132], [4.406, 0.652, 0.495]], "Sn": [[4.656, 1.803, 2.275], [5.987, 7.497, 1.119], [1.94, 3.342, 0.519], [0.588, 10.55, 0.363], [0.163, 1.885, 3.22], [6.116, 1.565, 10.206], [8.059, 3.597, 7.464], [5.556, 0.827, 7.031], [5.707, 6.24, 7.126], [3.459, 8.611, 6.94], [3.597, 9.461, 0.501], [8.751, 7.486, 7.624], [1.994, 4.535, 3.591], [9.198, 7.982, 0.294], [1.12, 7.103, 9.421], [4.992, 9.873, 3.948], [9.63, 4.958, 1.584], [8.05, 10.504, 2.225], [0.402, 10.0, 8.135], [2.155, 1.679, 5.918]], "Zn": [[3.971, 6.192, 10.009], [9.514, 2.68, 10.171], [5.983, 8.972, 8.745], [10.192, 9.644, 4.916], [6.571, 4.213, 2.006], [7.379, 8.768, 5.242], [7.275, 4.882, 10.165], [3.666, 3.563, 8.773], [0.762, 3.793, 8.548], [2.025, 9.952, 3.753], [8.438, 10.559, 9.506], [3.05, 0.874, 8.952], [8.072, 5.572, 4.717], [10.608, 6.808, 4.752], [5.091, 3.531, 5.506]]}}, "run_times": ["r²SCAN response to a field in our DFT code, 4 runs (98 to 100 atoms): 27 to 32 s each on one H100."]}